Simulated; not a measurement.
{"formula": "ScVSn", "space_group": "P4/nmm", "property": "Mössbauer parameters", "of": {"nucleus": "119Sn"}, "method": {"name": "r²SCAN", "program": "dft", "known_error": "In our tests its isomer shifts missed 27 measured ones by 0.12 mm/s on average, and its splittings were typically a quarter off, and too large for tin(II)."}, "notes": ["The parameters are for atoms at rest. Velocities are for the γ ray of 23.87 keV. The splitting has the sign of eQVzz, for the excited level's tabulated quadrupole moment Q of −132 mb (Stone, IAEA, INDC(NDS)-0833, 2021).", "The hyperfine field rests on the calculated magnetic order, leaves out its orbital and dipolar parts, and isn't given as a value. At Sb in Pd₂MnSb it was 15% too large (Phys. Rev. C 13, OSTI 7362589).", "The isomer shift is against CaSnO₃ or SnO₂, from the density at the nucleus by a straight line that is fitted to the measured shifts of 27 sites. How well it ranks similar crystals hasn't been tested.", "Spin–orbit coupling is left out, which can move the gradients at and beside Sn. In our tests it moved some heavy elements' by next to nothing, and Bi's in Bi₂Se₃ by over half.", "The gradients are those of the magnetic state, whose order, uneven filling of the orbitals or slight distortion can give a site a gradient or an asymmetry that the structure's symmetry forbids.", "The remaining notes are on the crystal's structure and ground state.", "r²SCAN can give a metal moments that are too large, or that the real one lacks, and can choose the wrong order.", "r²SCAN's large moments on V made several metals' volumes over 5% too large in our tests."], "structure": {"origin_choice": 2, "cell": {"a": 4.052, "c": 7.516}, "sites": [["Sc", "2c", 0.25, 0.25, 0.3403], ["V", "2a", 0.75, 0.25, 0], ["Sn", "2c", 0.25, 0.25, 0.7402]], "relaxed_in": "r²SCAN", "starting_structure": "a guess, made by putting other elements into a known structure and scaling its cell"}, "values": {"sites": {"Sn": {"isomer_shift_mm_per_s": 1.72, "quadrupole_splitting_mm_per_s": 0.0, "Vzz_1e21_V_per_m2": 0.018, "asymmetry": 0, "Vzz_axis": "along c (towards a neighbouring Sc)", "contact_hyperfine_field_T": null}}}, "ground_state": {"method": "r²SCAN", "program": "dft", "energy_above_hull_meV_per_atom": 58, "magnetic_order": "antiferromagnetic"}, "notes_on_the_results": {"notes": ["At Sn the calculation gives a contact hyperfine field of zero.", "By Löwdin's projections, Sn's valence shell holds 1.42 s and 3.52 p electrons, of which the p orbital along the axis of Vzz holds 1.21 electrons, and the two across it 1.16 each on average. These counts move charge from anions to cations, so they compare only between sites with like neighbours, and to about 0.03 electron. In our tests an imbalance of under 0.2 electron followed the gradient poorly. In a few test crystals an s electron was worth about +3.6 mm/s of shift, and a p electron −0.4."]}, "run_times": {"this_property": ["r²SCAN single point with electric field gradients, 2 runs (6 atoms, spin-polarised): 44 s (1,452 k-points) and 67 s (3,150 k-points) on 16 vCPUs (AMD EPYC).", "r²SCAN single point (6 atoms, 720 k-points, spin-polarised): 58 s on 4 vCPUs (AMD EPYC).", "Together these used 33 vCPU-minutes."]}}